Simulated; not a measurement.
{"formula": "Ba2MgSi2O7", "space_group": "P-42_1m", "property": "vacancy", "of": {"defect": "Mg vacancy", "charge": 0}, "method": {"name": "r²SCAN supercell, relaxed in a fixed cell", "program": "dft", "known_error": "In 25 pure metals the vacancy's energy was 0.3 eV from the measured one on average and up to 1.1 eV off, and five vacancies other than O's in compounds with a gap were 0.2 to 1.1 eV too low; no alloy or metallic compound was checked, and of magnetic compounds only two oxides, whose O vacancies were 0.3 and 0.9 eV too high."}, "notes": ["It is in a supercell of 96 atoms that repeats every 11.6 Å.", "In the compound the chemical potential of Mg is at most its element's, and wherever it is lower, the vacancy costs less by as much.", "Only the neutral defect was calculated, though in a crystal with a gap a charged one may cost less.", "The remaining notes are on the crystal's structure and ground state.", "The gap in r²SCAN is typically 20 to 30% too narrow, by our tests."], "caution": "Some of these results are doubtful; see the notes after them.", "structure": {"cell": {"a": 8.214, "c": 5.424}, "sites": [["Ba", "4e", 0.1648, 0.6648, 0.4899], ["Mg", "2a", 0, 0, 0], ["Si", "4e", 0.3629, 0.8629, 0.0448], ["O", "2c", 0, 0.5, 0.8616], ["O", "4e", 0.3593, 0.8593, 0.7487], ["O", "8f", 0.0778, 0.1944, 0.8226]], "relaxed_in": "r²SCAN", "starting_structure": "a calculated one from the Materials Project"}, "values": {"formation_energy_with_its_atom_put_in_its_element_eV": 10.36, "element_as": "hcp Mg (space group P6_3/mmc)", "change_of_net_moment_muB": 0.0}, "ground_state": {"method": "r²SCAN", "program": "dft", "energy_above_hull_meV_per_atom": 0, "magnetic_order": "none"}, "notes_on_the_results": {"notes": ["With no atom moved, it would take 11.18 eV in a run without spin, and perhaps far less with spin.", "Relaxing moves the nearest atoms: 4 O by between 0.30 Å inwards and 0.24 Å outwards. That counts only the distance from the site, and the whole move is up to 0.91 Å. The distances that shorten by 0.4 Å or more, to under 3.6 Å, are 1 O–O from 3.10 to 1.49 Å, 1 O–Si from 3.79 to 2.69 Å, 1 O–Si from 3.84 to 2.83 Å, 1 O–O from 3.62 to 2.98 Å, 1 O–O from 3.64 to 3.08 Å and 1 O–O from 4.18 to 3.35 Å.", "The crystal's gap in r²SCAN is 5.20 eV, and the vacancy leaves 8.0 electrons in it, about 0.5 eV above the valence band, and 2.0 empty states in it, about 3.9 eV above the valence band.", "A learned potential (PET-OMat) gave DFT its first guess, and found no other low minimum by pushing the atoms around this vacancy. Two further starting structures for DFT had a new bond between two of the vacancy's anions. One of those gave the lowest form. Also relaxed: the same site from its first guess, 0.04 eV higher (its largest move is O's 0.13 Å and its highest filled level lies about 0.5 eV above the valence band); the same site from a starting structure with bonded anions, 3.06 eV higher (its largest move is O's 1.77 Å, its shortest new contact is O–O at 1.45 Å and its highest filled level lies about 2.2 eV above the valence band)."]}, "run_times": {"this_property": ["The learned potential PET-OMat, relaxations of a supercell with a vacancy (95 atoms, 1 defect position): 1.8 min on 16 vCPUs (Intel Xeon).", "r²SCAN relaxation in a fixed cell, 5 runs (9 k-points): from 24 s (95 atoms, 6 steps) to 70 s (95 atoms, 14 steps) on 16 vCPUs (AMD EPYC), summing to 3.8 min.", "r²SCAN single point, 12 runs (95 atoms): from 15 s (9 k-points) to 71 s (9 k-points, spin-polarised) on 16 vCPUs (AMD EPYC), summing to 8.2 min.", "r²SCAN single point, 2 runs (24 atoms): 9 s (36 k-points) and 16 s (64 k-points) on 4 vCPUs.", "Together these used 3.7 vCPU-hours.", "Its runs, timed or not, include those on the perfect crystal, but not any shared ones behind its element's energy."]}}